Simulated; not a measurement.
{"formula": "Na4Pa3UN8", "space_group": "R-3m", "property": "effective masses", "method": {"name": "r²SCAN without spin–orbit coupling or phonons, as the bare bands' conductivity masses, averaged over each edge's carriers at 300 K", "program": "The DFT code and BoltzTraP2 26.3.1"}, "notes": ["A carrier's mass is the harmonic mean over directions.", "The distance to the next band is the least at one k-point, among the states within 0.1 eV of the edge.", "The masses are averaged over magnetic domains.", "The moments are held in their order, which a real crystal may have lost at 300 K. Another order, even of nearly the same energy, can halve or double a heavy mass.", "Values are capped at 50 mₑ. A heavier mass is only rough, and the interpolation's noise can make it far too light.", "The calculated cell is nearly 8 copies of a smaller one. That folds the bands, so the next band can be the same one, brought from another wavevector.", "In reality an actinide's 5f bands are much changed by spin–orbit coupling and by correlation, which are left out, so the figures for any edge that is made of them are only a rough guide.", "The remaining notes are on the crystal's structure and ground state.", "Few compounds of Pa have been made, so a missing competing phase is likelier than usual.", "A partly filled 5f shell has several states in r²SCAN, and a calculation can end in one that is up to 0.1 eV per atom above the lowest, with another gap and another ranking of the magnetic orders. In our tests against measurement, r²SCAN bound U₂N₃ too strongly, by 0.12 to 0.15 eV per atom, though it had UN's formation energy right.", "The ground state's moments on uranium are the spins alone, without the orbital moments that spin–orbit coupling brings. The real moments on uranium, and their order, may be quite different, or they may vanish.", "r²SCAN puts the filled 5f levels of uranium too high and the empty ones too low, so the real gap may be much wider than r²SCAN's.", "With spin–orbit coupling a gap in r²SCAN is usually too narrow, so it needn't be nearer the real one than the gap without.", "r²SCAN can choose the wrong magnetic order, or give one to a crystal that really has none."], "caution": "Some of these results are doubtful; see the notes after them.", "structure": {"cell": {"a": 7.12, "c": 16.874}, "sites": [["Na", "3a", 0, 0, 0], ["Na", "9e", 0.5, 0, 0], ["Pa", "9d", 0.5, 0, 0.5], ["U", "3b", 0, 0, 0.5], ["N", "6c", 0, 0, 0.2275], ["N", "18h", 0.1651, 0.8349, 0.5613]], "relaxed_in": "r²SCAN", "starting_structure": "a calculated one from the Alexandria database"}, "values": {"electron_mass_mₑ": 18, "electron_masses_by_direction_mₑ": {"in the ab plane": 17, "along c": 22}, "electron_density_of_states_mass_mₑ": 14, "effective_density_of_conduction_states_at_300_K_per_cm3": 1.3e+21, "distance_to_the_next_conduction_band_of_its_spin_eV": 0.0, "hole_mass_mₑ": "over 50", "hole_masses_by_direction_mₑ": {"in the ab plane": "over 50", "along c": "over 50"}, "hole_density_of_states_mass_mₑ": 19, "effective_density_of_valence_states_at_300_K_per_cm3": 2e+21, "distance_to_the_next_valence_band_of_its_spin_eV": 1.07}, "ground_state": {"method": "r²SCAN", "program": "dft", "energy_above_hull_meV_per_atom": 0, "magnetic_order": "antiferromagnetic", "kind_of_order_is_decided_in_this_method": false}, "notes_on_the_results": {"notes": ["Holes: 210 mₑ in the ab plane and 62 along c, with a harmonic mean of 120. Their density-of-states mass, with all bands and valleys, is 18.7 mₑ. At the edge's own wavevector, the next band of its spin lies 1.30 eV lower. Among the states within 0.1 eV of the edge, that vertical distance falls to about 1.07 eV.", "The gap of these bands, 1.22 eV, is well under HSE06's, 3.13, so their edges may be other states than the real ones, or have other shapes.", "The remaining notes are on the crystal's structure and ground state.", "The magnetic order is undecided, since the lowest states are too close to rank with confidence."], "on_the_method": {"known_error": "We have no test on magnets or on bands as narrow as its electrons' and holes', whose masses depend strongly on the functional, and whose real carriers often hop as small polarons."}}, "run_times": {"this_property": ["r²SCAN single point with band energies, 6 runs (32 atoms, 108 k-points, spin-polarised): from 41 s (bands at 1 k-point) to 4.3 min (bands at 320 k-points) on 16 vCPUs, summing to 11 min.", "BoltzTraP2, band interpolation and Boltzmann transport (32 atoms, 28 bands, 219 irreducible k-points): 6 s on 4 vCPUs (AMD EPYC).", "Together these used 3.0 vCPU-hours."]}}